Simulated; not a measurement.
{"property": "core-level binding energies and their shifts (XPS)", "surface": "bare TiN(100)", "species": "BuPO3H2 (butylphosphonic acid), after a reaction on the surface. It is split into C4H10O3P (bonded to the surface's Ti) and H (bonded to the surface's Ti). Within the adsorbate 1 O–H bond opened.", "structure_from": "r²SCAN+rVV10 in our DFT code relaxed it, after a search with a learned potential. That search was for the whole adsorbate and met this product on the way, so other products may lie lower, and the barrier to it wasn't calculated. In that functional it lies at -3.46 eV from the clean slab and the free adsorbate.", "series": ["Core levels of the products of the adsorption of butyl compounds, BuX, on bare TiN(100), changing the head group X", "Core levels of the products of the adsorption of BuPO3H2 on the metals, nitrides and oxides that meet in selective deposition, changing the surface"], "slab": "The slab was cut from the bulk crystal, with 4 atomic layers. The lowest 2 are held at the bulk's places. Its pattern was then repeated in a wider cell. Here its cell has 80 Ti, 80 N, 4 C, P, 3 O and 11 H in all, on 1.78 nm², which makes 0.56 of the added species per nm².", "definition": "A binding energy is the energy that takes one electron out of that atom's core shell, with the other electrons relaxed and the nuclei held, as in the main line of an X-ray photoelectron spectrum (XPS). It counts from the Fermi level. For a shift from a gas, the clean face's work function is added. A shift is this line less the other, so that a positive one is a higher binding energy. Its initial-state part is the change in the depth of the shell's Kohn–Sham level without a hole, and its final-state part is the rest, which is negative where the hole is better screened. Satellites, multiplets and vibrations are left out.", "method": "Plane-wave PAW DFT in VASP 6.6.1, in r²SCAN, RPBE and PBEsol, all on that one structure, with a cutoff of 450 eV, real-space projectors, Gaussian smearing of 0.15 eV, a shifted 3×3 mesh, and the Coulomb kernel cut off across the vacuum. The PAW files are Ti_sv, N_GW, C, P_GW, O and H. Each energy is the difference of two self-consistent total energies, with and without the hole (ΔSCF). The hole is spherical and has no spin, and the rest of the core is frozen. The runs have no spin. The electron goes to the Fermi level. Our own classical correction, for a charge and its mirror image with the calculated dipole, takes out the repulsion of the hole's periodic images. Charges are Bader's, from critic2, and count the hole's own. They're only a rough guide to a shift, since a hole makes its atom's basin swell, and the border between two atoms of one element moves easily. So a species' gain of Bader electrons overstates what the hole draws from the slab, most of all where its atom is bonded to the surface. A bond here is a distance within about 0.4 Å of the sum of two covalent radii.", "scale": "The calculation gives only differences, so each functional is made to match one measured line of each element, which no shift depends on: P 2p3/2 at 137.04 eV in PH3 gas (our estimate from the 136.87 eV of Perry et al., 1974, on a later calibration); O 1s at 539.9 eV in H2O gas (as given by Ozaki et al., 2016); C 1s at 290.84 eV in CH4 gas (as given by Wang and Chong, 2025); Ti 2p3/2 at 453.8 eV from the Fermi level in titanium (as given by the X-Ray Data Booklet); N 1s at 405.52 eV in NH3 gas (as given by Jana and Herbert, 2023).", "known_errors": "Our lab check was on faces of metals, clean and with atoms or small molecules. r²SCAN missed 19 measured shifts of the substrate's own top atoms by 0.07 eV on average, or 20% of their mean size (RPBE by 0.06 eV and PBEsol by 0.06 eV), and by 0.1 at most, and had the right sign in 15 of the 15 of 0.2 eV or more. It missed 34 binding energies by 0.20 eV on average, or 0.05% (RPBE by 0.26 eV and PBEsol by 0.27 eV), and by 0.7 at most. In a change of those from one species or surface to another it missed by 0.29 eV, or 23% of the changes' mean size. That met our own marks. It had no case like this one, with such a species on this sort of substrate, so these values' errors may be larger. The scale of Ti is set in a metallic crystal, and carries over to other materials less well. On such scales r²SCAN's binding energies of gases were off from measurements by -0.1 to +0.1 eV for Sn, -1.2 to -0.3 eV for Ti, -1.1 to -0.3 eV for Cr, +0.3 to +0.4 eV for Fe and +0.2 to +0.9 eV for Co (at most 0.3%), and no other element was tested. A distance between such a line and another element's has that error too, and shifts between like compounds should be surer. On the molecules by which we chose the PAW files, r²SCAN's shifts differed on average from those of all-electron PySCF, whose whole core relaxes, by 0.25 eV for P (7%; 6 molecules; 0.10 eV in the final-state part alone), 0.03 eV for O (2%; 8 molecules; 0.05 eV in the final-state part alone), 0.05 eV for C (1%; 10 molecules; 0.03 eV in the final-state part alone), 0.09 eV for Ti (3%; 3 molecules; 0.10 eV in the final-state part alone) and 0.04 eV for N (1%; 8 molecules; 0.02 eV in the final-state part alone). In tests on Al, Cu or Ru, a line moved by 0.02 eV on average and 0.07 at most with the holes twice as far apart, at the same coverage (6 holes, in PBEsol); by 0.01 eV on average and 0.02 at most with a finer k-mesh (6 holes, in PBEsol); by 0.04 eV on average and 0.14 at most with a cutoff of 600 eV and exact projectors (6 holes, in r²SCAN). At the top of a tall species the holes' distance moved one by 0.11 eV. No thicker slab of a metal was tested. No shift of a surface species from a free molecule was checked against measurements, and such a one also has the error of the face's vacuum level. The lines are for this coverage, and include the field of the species in the other cells. In three PBEsol tests outside metals, a quarter of the coverage moved a line by 0.14 to 0.37 eV, or 14 to 27% of the species' change to the vacuum level. A line also depends on its structure: bonds 0.02 Å shorter moved one molecule's Hf 4f by 0.22 eV.", "substrate": {"about": "Its own lines are of a hole in a supercell of 128 atoms of the bulk crystal, at the slab's calculated lattice. The scales' crystals have lattices of their own, so even a pure metal's line can differ a little from the one that sets its scale.", "binding_energy_eV": {"Ti 2p3/2": {"r²SCAN": 454.73, "RPBE": 454.75, "PBEsol": 454.76}, "N 1s": {"r²SCAN": 397.22, "RPBE": 397.22, "PBEsol": 397.43}}, "clean_face's_work_function_eV": {"r²SCAN": 2.71, "RPBE": 2.63, "PBEsol": 2.91}, "work_function_with_the_species_in_r²SCAN_eV": 3.16}, "lines": [{"line": "P 2p3/2", "atom": "P1", "which_is": "P in C4H10O3P, bonded to 3 O and C", "atoms_like_it_with_itself": 1, "bond_lengths_ang": {"O": [1.53, 1.53, 1.57], "C": [1.8]}, "height_over_the_clean_face's_outermost_heavy_atom_ang": 2.8, "doubt": "With a hole in every cell the work function is under 2 eV, so the species probably draws too many electrons. In one such test, putting the holes twice as far apart cut those by 30%, and the line by 0.11 eV.", "binding_energy_eV": {"r²SCAN": 133.57, "RPBE": 133.3, "PBEsol": 133.17}, "shifts": [{"from": "free BuPO3H2's P bonded to 3 O and C", "eV": {"r²SCAN": -2.98, "RPBE": -3.06, "PBEsol": -2.95}, "initial-state_part_in_r²SCAN_eV": -0.9, "final-state_part_in_r²SCAN_eV": -2.08}], "in_r²SCAN": {"bader_charge_without_and_with_the_hole_e": [3.5, 2.84], "species'_gain_of_bader_electrons_with_the_hole": 0.35, "correction_for_the_hole's_images_already_included_eV": -0.08}}, {"line": "O 1s", "atom": "O2", "which_is": "O in C4H10O3P, bonded to P, and to Ti of the surface", "atoms_like_it_with_itself": 2, "bond_lengths_ang": {"P": [1.53], "surface Ti": [2.01]}, "height_over_the_clean_face's_outermost_heavy_atom_ang": 2.0, "binding_energy_eV": {"r²SCAN": 531.54, "RPBE": 531.39, "PBEsol": 531.48}, "shifts": [{"from": "free BuPO3H2's O bonded to P", "eV": {"r²SCAN": -2.47, "RPBE": -2.6, "PBEsol": -2.44}, "initial-state_part_in_r²SCAN_eV": -0.04, "final-state_part_in_r²SCAN_eV": -2.43}], "in_r²SCAN": {"bader_charge_without_and_with_the_hole_e": [-1.47, -0.86], "species'_gain_of_bader_electrons_with_the_hole": 0.33, "correction_for_the_hole's_images_already_included_eV": -0.04}}, {"line": "C 1s", "atom": "C3", "which_is": "C in C4H10O3P, bonded to 2 H, C and P", "atoms_like_it_with_itself": 1, "bond_lengths_ang": {"H": [1.09, 1.09], "C": [1.53], "P": [1.8]}, "height_over_the_clean_face's_outermost_heavy_atom_ang": 4.4, "doubt": "With a hole in every cell the work function is under 2 eV, so the species probably draws too many electrons. In one such test, putting the holes twice as far apart cut those by 30%, and the line by 0.11 eV. The hole draws much of an electron from the slab, although it lies over 4 Å above the surface. That state may be weak in a spectrum, whose main line would then lie higher.", "binding_energy_eV": {"r²SCAN": 285.98, "RPBE": 285.89, "PBEsol": 285.86}, "shifts": [{"from": "free BuPO3H2's C bonded to 2 H, C and P", "eV": {"r²SCAN": -2.16, "RPBE": -2.27, "PBEsol": -2.15}, "initial-state_part_in_r²SCAN_eV": -0.86, "final-state_part_in_r²SCAN_eV": -1.3}], "in_r²SCAN": {"bader_charge_without_and_with_the_hole_e": [-0.59, -1.39], "species'_gain_of_bader_electrons_with_the_hole": 0.4, "correction_for_the_hole's_images_already_included_eV": -0.15}}, {"line": "O 1s", "atom": "O4", "which_is": "O in C4H10O3P, bonded to H and P", "atoms_like_it_with_itself": 1, "bond_lengths_ang": {"H": [1.05], "P": [1.57]}, "height_over_the_clean_face's_outermost_heavy_atom_ang": 3.0, "doubt": "With a hole in every cell the work function is under 2 eV, so the species probably draws too many electrons. In one such test, putting the holes twice as far apart cut those by 30%, and the line by 0.11 eV.", "binding_energy_eV": {"r²SCAN": 532.52, "RPBE": 532.35, "PBEsol": 532.36}, "shifts": [{"from": "free BuPO3H2's O bonded to H and P", "eV": {"r²SCAN": -4.26, "RPBE": -4.33, "PBEsol": -4.18}, "initial-state_part_in_r²SCAN_eV": -1.73, "final-state_part_in_r²SCAN_eV": -2.53}], "in_r²SCAN": {"bader_charge_without_and_with_the_hole_e": [-1.46, -0.86], "species'_gain_of_bader_electrons_with_the_hole": 0.38, "correction_for_the_hole's_images_already_included_eV": -0.08}}, {"line": "C 1s", "atom": "C5", "which_is": "C in C4H10O3P, bonded to 2 H and 2 C", "atoms_like_it_with_itself": 2, "bond_lengths_ang": {"H": [1.09, 1.1], "C": [1.52, 1.52]}, "height_over_the_clean_face's_outermost_heavy_atom_ang": 5.3, "doubt": "With a hole in every cell the work function is under 2 eV, so the species probably draws too many electrons. In one such test, putting the holes twice as far apart cut those by 30%, and the line by 0.11 eV. The hole draws much of an electron from the slab, although it lies over 4 Å above the surface. That state may be weak in a spectrum, whose main line would then lie higher.", "binding_energy_eV": {"r²SCAN": 286.27, "RPBE": 286.14, "PBEsol": 286.11}, "shifts": [{"from": "free BuPO3H2's C bonded to 2 H and 2 C (the mean of 2 such atoms, at 290.74 eV in r²SCAN, which lie from 290.71 to 290.77)", "eV": {"r²SCAN": -1.76, "RPBE": -1.91, "PBEsol": -1.78}, "initial-state_part_in_r²SCAN_eV": -0.95, "final-state_part_in_r²SCAN_eV": -0.81}], "in_r²SCAN": {"bader_charge_without_and_with_the_hole_e": [0.07, -1.11], "species'_gain_of_bader_electrons_with_the_hole": 0.47, "range_of_the_like_atoms'_initial-state_shifts_from_this_one_eV": [0.0, 0.3], "correction_for_the_hole's_images_already_included_eV": -0.15}}, {"line": "C 1s", "atom": "C6", "which_is": "C in C4H10O3P, bonded to 3 H and C", "atoms_like_it_with_itself": 1, "bond_lengths_ang": {"H": [1.09, 1.09, 1.09], "C": [1.52]}, "height_over_the_clean_face's_outermost_heavy_atom_ang": 6.1, "doubt": "With a hole in every cell the work function is under 2 eV, so the species probably draws too many electrons. In one such test, putting the holes twice as far apart cut those by 30%, and the line by 0.11 eV. The hole draws much of an electron from the slab, although it lies over 4 Å above the surface. That state may be weak in a spectrum, whose main line would then lie higher.", "binding_energy_eV": {"r²SCAN": 286.37, "RPBE": 286.15, "PBEsol": 286.18}, "shifts": [{"from": "free BuPO3H2's C bonded to 3 H and C", "eV": {"r²SCAN": -1.55, "RPBE": -1.81, "PBEsol": -1.57}, "initial-state_part_in_r²SCAN_eV": -0.68, "final-state_part_in_r²SCAN_eV": -0.87}], "in_r²SCAN": {"bader_charge_without_and_with_the_hole_e": [0.04, -1.2], "species'_gain_of_bader_electrons_with_the_hole": 0.64, "correction_for_the_hole's_images_already_included_eV": -0.08}}, {"line": "Ti 2p3/2", "atom": "Ti7", "which_is": "surface Ti bonded to 5 N, and to O of the species", "atoms_like_it_with_itself": 2, "bond_lengths_ang": {"N": [2.12, 2.12, 2.14, 2.14, 2.15], "species O": [2.02]}, "height_over_the_clean_face's_outermost_heavy_atom_ang": 0.0, "binding_energy_eV": {"r²SCAN": 455.26, "RPBE": 455.22, "PBEsol": 455.21}, "shifts": [{"from": "the substrate's own line", "eV": {"r²SCAN": 0.53, "RPBE": 0.46, "PBEsol": 0.45}, "initial-state_part_in_r²SCAN_eV": 0.62, "final-state_part_in_r²SCAN_eV": -0.09}], "in_r²SCAN": {"bader_charge_without_and_with_the_hole_e": [1.97, 1.6], "correction_for_the_hole's_images_already_included_eV": 0.0}}, {"line": "Ti 2p3/2", "atom": "Ti8", "which_is": "surface Ti bonded to H and 5 N", "atoms_like_it_with_itself": 1, "bond_lengths_ang": {"H": [1.81], "N": [2.1, 2.12, 2.13, 2.13, 2.15]}, "height_over_the_clean_face's_outermost_heavy_atom_ang": 0.0, "binding_energy_eV": {"r²SCAN": 454.96, "RPBE": 454.91, "PBEsol": 454.87}, "shifts": [{"from": "the substrate's own line", "eV": {"r²SCAN": 0.23, "RPBE": 0.15, "PBEsol": 0.11}, "initial-state_part_in_r²SCAN_eV": 0.22, "final-state_part_in_r²SCAN_eV": 0.01}], "in_r²SCAN": {"bader_charge_without_and_with_the_hole_e": [1.88, 1.49], "correction_for_the_hole's_images_already_included_eV": 0.0}}], "agreement_of_the_functionals": {"shifts_whose_sign_they_agree_on": 8, "shifts_whose_sign_they_disagree_on": 0, "their_mean_span": "0.14 eV, or 7% of the shifts' mean size"}, "clean_face's_top_atoms'_binding_energies_in_r²SCAN_eV": ["Ti bonded to 5 N, 0.2 Å deep: 454.80", "Ti bonded to 6 N, 2.2 Å deep: 454.55"], "structure": {"about": "In Å, with z along the outward normal. The atoms with lines are numbered, and the rest of the species and the slab's nearest atoms follow.", "cell_ang": [[13.359, 0.0, 0.0], [0.0, 13.359, 0.0], [0.0, 0.0, 24.0]], "atoms": ["P1 0.00 0.00 0.00", "O2 -0.96 -0.94 -0.73", "C3 0.35 -0.72 1.61", "O4 -0.71 1.37 0.27", "C5 1.64 1.29 2.55", "C6 2.89 1.73 3.30", "Ti7 1.53 0.34 -2.73", "Ti8 0.19 3.04 -2.76", "C 1.63 -0.20 2.27", "O 1.33 0.21 -0.73", "H 2.98 1.21 4.26", "H 3.79 1.49 2.72", "H 2.89 2.80 3.49", "H 1.56 1.84 1.61", "H 0.75 1.56 3.13", "H 2.48 -0.45 1.63", "H 1.77 -0.75 3.21", "H 0.41 -1.80 1.45", "H -0.53 -0.54 2.24", "H -0.31 2.16 -0.30", "H 0.18 3.11 -0.95", "Ti -1.16 -1.01 -2.73", "N 0.86 5.03 -2.79", "N -1.83 3.69 -2.79", "N 2.21 2.35 -2.80", "N 3.54 -0.33 -2.78", "N -0.49 1.02 -2.84", "N 0.87 -1.69 -2.85", "N 0.19 3.01 -4.91", "N 1.53 0.34 -4.88", "Ti -1.15 5.69 -2.92", "Ti 2.86 4.35 -2.92", "Ti 0.85 5.00 -4.93", "Ti 4.19 1.68 -2.92", "Ti 2.87 -2.33 -2.92", "Ti -1.79 3.67 -4.92", "Ti 2.16 2.34 -4.92", "Ti -2.48 1.68 -2.91", "Ti -0.46 1.01 -4.91", "Ti 3.51 -0.32 -4.93", "Ti 0.84 -1.63 -4.93", "N -1.82 -3.01 -2.79", "N -3.16 -0.32 -2.79"]}, "run_times": ["the ground state of a slab in VASP, in PBEsol and then RPBE and then r²SCAN (179 atoms): 6,797 s on 32 vCPUs (AMD EPYC).", "a core hole of a slab in VASP, in PBEsol and then RPBE and then r²SCAN, 8 runs (179 atoms): 4,274 to 12,563 s each on 32 vCPUs (AMD EPYC)."]}